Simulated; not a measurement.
{"formula": "K2Sc2PaS6", "space_group": "C2/m", "property": "refractive index and optical absorption", "method": {"name": "r²SCAN+rVV10 by independent particles, moved to HSE06's gap, without excitons, local fields, phonons or spin–orbit coupling", "program": "dft", "known_error": "We have no test on magnets, and in our tests on 54 other crystals with direct gaps over 1.2 eV, it missed the refractive index measured below the gap by 3% on average."}, "notes": ["Spin–orbit coupling, which is left out, splits a partly filled f shell, and may change the gap and this spectrum markedly.", "The onsets share the error of HSE06's gap. We have no test on such magnets, and in our tests on four magnetic dioxides of actinides HSE06 missed the measured gap by 0.3 eV on average.", "Coordinates of k are in the reciprocal axes of the conventional cell.", "The remaining notes are on the crystal's structure and ground state.", "Few compounds of Pa have been made, so a missing competing phase is likelier than usual.", "A partly filled 5f shell has several states in r²SCAN, and a calculation can end in one that is up to 0.1 eV per atom above the lowest, with another gap and another ranking of the magnetic orders.", "r²SCAN puts the filled 5f levels of protactinium too high and the empty ones too low, so the real gap may be much wider than r²SCAN's.", "The ground state's two gaps alone don't show whether spin–orbit coupling has inverted the bands.", "With spin–orbit coupling a gap in r²SCAN+rVV10 is usually too narrow, unless the bands are inverted, so it needn't be nearer the real one than the gap without.", "r²SCAN+rVV10 can choose the wrong magnetic order, or give one to a crystal that really has none."], "caution": "Some of these results are doubtful; see the notes after them.", "values": {"refractive_index_at_long_wavelengths": 2.25, "electronic_permittivity": 5.04, "refractive_index_at_589_nm": 2.09, "refractive_index_at_589_nm_by_polarisation": {"along b": 2.08, "along a": 2.09, "perpendicular to the ab plane": 2.1}, "birefringence_at_long_wavelengths": 0.273, "birefringence_at_589_nm": 0.016, "abbe_number": null, "onset_of_direct_absorption_at_1_per_μm_eV": 1.65, "onset_above_band_gap_eV": 0.02, "onset_of_direct_absorption_at_10_per_μm_eV": 1.83, "direct_absorption_at_589_nm_per_μm": 2.8, "efficiency_of_an_ideal_solar_cell_0.5_μm_thick_by_direct_absorption_percent": 25.9}, "structure": {"cell": {"a": 6.657, "b": 11.61, "c": 7.717, "beta": 106.7}, "sites": [["K", "4g", 0, 0.1657, 0], ["Sc", "4h", 0, 0.3334, 0.5], ["Pa", "2c", 0, 0, 0.5], ["S", "4i", 0.2815, 0, 0.3056], ["S", "8j", 0.2358, 0.1732, 0.6935]], "relaxed_in": "r²SCAN+rVV10", "starting_structure": "a calculated one from the Alexandria database"}, "ground_state": {"method": "r²SCAN+rVV10", "program": "dft", "energy_above_hull_meV_per_atom": 19, "magnetic_order": "ferromagnetic", "kind_of_order_is_decided_in_this_method": false}, "notes_on_the_results": {"notes": ["Every transition is moved up by 1.30 eV, which makes the least direct gap 1.65 eV, as in HSE06. That is also its band gap, to within 0.02 eV.", "The transition across r²SCAN+rVV10's least direct gap, at the zone-boundary point k = (0, 1, 0), is weak: its Kane energy 2|p|²/m is 0.03 eV, as a mean over polarisations. The first transition at that point whose mean Kane energy is 1 eV or more lies 2.72 eV higher.", "Some polarisation reaches 1 per μm at 1.65 eV, and at 1.75 eV all of them do, a spread of 0.11 eV. The first polarisation lies at 3° from a and the last perpendicular to the ab plane, 85° apart.", "Up to 9 eV, the mean ε₂, smoothed by 0.1 eV, has 5 peaks, of which the lowest in energy and the most prominent are 2.1 at 1.9 eV, 7.8 at 4.7 eV, 5.5 at 5.4 eV and 6.8 at 7.0 eV.", "Light of 589 nm lies above the direct gap, so the index there is the real part of a complex one, which we haven't tested and which can change fast with the wavelength. The mean index doesn't rise from 656 nm to 486, where it is 2.30 and 2.18, so it has no Abbe number.", "Sunlight (AM1.5G) offers 24.7 mA/cm² above the band gap of 1.63 eV, of which a film 500 nm thick on a mirror, with no reflection at its front, absorbs 21.2. With only the radiative loss of a perfect absorber with that gap, a film's efficiency would be 25.9%. That is as uncertain as the absorption near the edge.", "The shift exceeds the gap that it corrects, so the strength of the absorption near the edge is uncertain. Where that absorption is strong, the index is uncertain too, even at long wavelengths. In a magnet one shift for all transitions is crude, and those within an ion's own shell, which colour many such crystals, are missing. With Pa, spin–orbit coupling could lower the edge by anything from almost nothing to about 1.2 eV, and no value from this spectrum is corrected for that. If p, d or f levels of Pa form a band edge, spin–orbit coupling mixes them, which can brighten a weak or forbidden transition, though not one that parity forbids, and can shrink the spread between polarisations. r²SCAN+rVV10 misplaces the f levels of Pa, so the transitions from or to them are unreliable.", "The remaining notes are on the crystal's structure and ground state.", "The ground state's moments on protactinium are the spins alone, without the orbital moments that spin–orbit coupling brings. The real moments on protactinium, and their order, may be quite different, or they may vanish.", "The magnetic order is undecided, since the lowest states are too close to rank with confidence."]}, "run_times": {"this_property": ["HSE06 single point with band energies, 2 runs (11 atoms, 30 k-points, bands at 4 k-points, spin-polarised): 2.5 min each on 16 vCPUs (AMD EPYC).", "PBEsol+U single point, 2 runs (11 atoms, 12 k-points, spin-polarised): 12 to 38 s each on 4 vCPUs (Intel Xeon).", "PBEsol+U search for the lowest filling of the orbitals (11 atoms, 12 k-points, spin-polarised, light settings): 21 s on 4 vCPUs (Intel Xeon).", "r²SCAN+rVV10 single point with independent-particle optics, 2 runs (11 atoms, 160 k-points, spin-polarised): 43 s (1 k-point for the optics, 37 empty bands) and 4.5 min (74 empty bands, k·p interpolation between the k-points) on 16 vCPUs.", "Together these used 2.8 vCPU-hours."]}}